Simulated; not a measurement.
{"material": "amorphous Mg₀.₆Zr₀.₄O₁.₄ on 4H-SiC", "family": "amorphous insulators on GaN and silicon carbide", "design": {"channel": "4H-SiC", "host": "Mg", "guest": "Zr", "share": 0.4, "nitrogen": 0}, "what": "one cell of amorphous Mg₀.₆Zr₀.₄O₁.₄", "formula": "Mg28Zr19O66", "method": "Quenched from the melt with the learned potential PET-MAD, which also gave the vibrations, and relaxed with its cell in r²SCAN (our DFT code). The gap with vibrations is from one snapshot, so its difference from the gap at rest is noisy. A gap is at Γ. It passes over one filled level for every 20 anions, and up to as many empty ones that are spread over fewer than ten atoms. The optical permittivity is from r²SCAN in VASP.", "check_against_measurements": {"summary": "Barriers for holes were compared with 18 photoemission values from three groups, mostly of simple oxides on GaN. A change of insulator within one group's values was 0.63 eV off, against 1.03 eV for predicting no change, but among the metal oxides alone it was hardly better than predicting no change. Barriers for electrons failed the same check (1.6 eV off, no better than no change), and oxynitrides, the interface's own dipole and the other properties are unchecked.", "properties": {"barrier for holes": {"bar": "missed, with an error in a change of 0.63 eV, where 0.5 was allowed and predicting no change gives 1.03", "least_change_taken_as_resolved": "0.65 eV"}}, "failed": {"barrier for electrons": "an error in a change of 1.63 eV, against a bar of 0.50 and 1.60 for predicting no change"}}, "known_limit": "Against 12 measured cases on GaN and SiC, ten of this method's conduction edges were within about 0.8 eV, as often high as low. MgO's was about 3 eV too low, and that of an oxide of Al and Ti 1.5 eV too high. So a change in the barrier for electrons between insulators was no better than predicting none.", "caveats": ["By our own rule, a cell is partly crystallised if its cations' strongest Bragg peak is over half a perfect crystal's. Glassy ones have 0.15 to 0.4 of it, and some lie between.", "The hybrid's gaps of these glasses can miss those of real films by about 2 eV either way. Silica's is 9.9 eV against a measured 8.9 (Afanas'ev and Stesmans, 2000), and MgO's barriers on GaN are 2.3 eV for holes and 0.1 for electrons, against a measured 1.2 and 2.8 (Supardan and colleagues, 2019)."], "quench_ps": 14.4, "partly_crystallised": true, "density_g_cm3": 4.141, "optical_permittivity_zz": 3.611, "gap_ev": {"r2scan": 4.54, "hse06": 5.538, "dielectric_dependent_pbe0": 6.533, "dielectric_dependent_pbe0_with_vibrations": 6.258}, "cations": {"Mg": {"anions_around": 4.679, "median_bond_angstrom": 2.033}, "Zr": {"anions_around": 6.053, "median_bond_angstrom": 2.103}}, "largest_force_left_ev_angstrom": 0.042, "structure_from_learned_potential": {"lattice_angstrom": [[11.151, 0.0, 0.0], [0.0, 11.151, 0.0], [0.0, 0.0, 11.151]], "sites_fractional": [["Zr", 0.8904, 0.919, 0.2465], ["Mg", 0.3578, 0.0825, 0.2763], ["Mg", 0.5511, 0.8934, 0.8001], ["O", 0.097, 0.2492, 0.6948], ["O", 0.6407, 0.466, 0.5604], ["O", 0.0096, 0.3227, 0.9464], ["Zr", 0.5949, 0.2323, 0.3136], ["Zr", 0.6052, 0.7895, 0.4992], ["O", 0.7829, 0.994, 0.1127], ["Mg", 0.9404, 0.2539, 0.6174], ["O", 0.5445, 0.6659, 0.3647], ["O", 0.5242, 0.0591, 0.3214], ["Zr", 0.3236, 0.269, 0.0552], ["Zr", 0.5901, 0.215, 0.9397], ["Mg", 0.4083, 0.4296, 0.8579], ["O", 0.4699, 0.3623, 0.0096], ["O", 0.9287, 0.3602, 0.4678], ["O", 0.4975, 0.7712, 0.6596], ["O", 0.4184, 0.5998, 0.8901], ["O", 0.4747, 0.3576, 0.4198], ["O", 0.0129, 0.6342, 0.4848], ["O", 0.1697, 0.1581, 0.0558], ["Zr", 0.2198, 0.5758, 0.19], ["O", 0.1106, 0.3037, 0.3144], ["O", 0.682, 0.5903, 0.7917], ["O", 0.5257, 0.3073, 0.7863], ["O", 0.646, 0.3936, 0.2524], ["O", 0.3052, 0.141, 0.4275], ["Zr", 0.984, 0.723, 0.0499], ["Mg", 0.9768, 0.9716, 0.5511], ["O", 0.9947, 0.073, 0.2323], ["O", 0.2695, 0.3051, 0.8672], ["O", 0.2024, 0.0534, 0.7725], ["Zr", 0.9494, 0.2107, 0.3486], ["Mg", 0.3903, 0.1417, 0.7762], ["O", 0.1604, 0.474, 0.5671], ["O", 0.9547, 0.8642, 0.4113], ["Mg", 0.4809, 0.0467, 0.4932], ["Mg", 0.5948, 0.4365, 0.0968], ["Zr", 0.0978, 0.6373, 0.6654], ["Mg", 0.3173, 0.5441, 0.509], ["Mg", 0.7947, 0.1762, 0.1257], ["Zr", 0.2097, 0.1184, 0.5767], ["O", 0.1887, 0.8886, 0.9721], ["O", 0.9923, 0.0542, 0.8926], ["O", 0.9951, 0.8452, 0.6764], ["O", 0.4041, 0.4926, 0.6585], ["Mg", 0.6196, 0.9939, 0.1873], ["O", 0.1548, 0.5284, 0.7947], ["O", 0.6147, 0.1747, 0.1282], ["Mg", 0.8263, 0.9848, 0.9297], ["Mg", 0.8422, 0.7788, 0.7378], ["O", 0.8346, 0.758, 0.1544], ["O", 0.8633, 0.0931, 0.6352], ["O", 0.2127, 0.7756, 0.7546], ["Mg", 0.0861, 0.4851, 0.9502], ["Mg", 0.6206, 0.4989, 0.3894], ["O", 0.7775, 0.5845, 0.3224], ["Mg", 0.8442, 0.3085, 0.8901], ["Mg", 0.4948, 0.7, 0.0174], ["O", 0.5942, 0.1854, 0.5509], ["Mg", 0.748, 0.5483, 0.9481], ["O", 0.2029, 0.4128, 0.0908], ["O", 0.925, 0.6153, 0.7236], ["O", 0.4114, 0.1257, 0.9683], ["O", 0.1754, 0.9341, 0.5362], ["O", 0.9035, 0.3085, 0.1852], ["Zr", 0.7813, 0.5176, 0.664], ["O", 0.3862, 0.2437, 0.2202], ["Zr", 0.3202, 0.8448, 0.6114], ["O", 0.334, 0.2548, 0.6342], ["Mg", 0.117, 0.7837, 0.4273], ["Mg", 0.069, 0.2963, 0.1307], ["O", 0.5623, 0.0767, 0.8038], ["Zr", 0.0884, 0.9128, 0.8231], ["Zr", 0.0661, 0.4679, 0.4109], ["O", 0.8369, 0.359, 0.7223], ["O", 0.2401, 0.6974, 0.5379], ["Mg", 0.8719, 0.485, 0.1952], ["O", 0.3812, 0.0158, 0.6373], ["Mg", 0.1323, 0.9912, 0.1222], ["Mg", 0.5089, 0.6158, 0.741], ["O", 0.6287, 0.9561, 0.5546], ["Mg", 0.3022, 0.312, 0.358], ["O", 0.3807, 0.655, 0.1486], ["Mg", 0.2797, 0.7162, 0.9092], ["O", 0.038, 0.5494, 0.2442], ["O", 0.4221, 0.8607, 0.442], ["O", 0.439, 0.8372, 0.9199], ["O", 0.037, 0.852, 0.167], ["Mg", 0.3517, 0.9606, 0.0017], ["O", 0.0398, 0.132, 0.4924], ["O", 0.2214, 0.7341, 0.2947], ["Zr", 0.6951, 0.0711, 0.6712], ["O", 0.7675, 0.163, 0.3259], ["O", 0.7223, 0.8414, 0.3465], ["O", 0.3105, 0.9494, 0.1809], ["O", 0.9087, 0.5549, 0.0223], ["Zr", 0.6763, 0.7063, 0.2244], ["O", 0.9338, 0.8181, 0.9086], ["O", 0.7304, 0.9119, 0.7859], ["Mg", 0.8624, 0.7084, 0.4323], ["O", 0.5453, 0.832, 0.1622], ["O", 0.6365, 0.6069, 0.0719], ["Mg", 0.2184, 0.3824, 0.7041], ["O", 0.1489, 0.6425, 0.0234], ["O", 0.764, 0.1551, 0.9232], ["O", 0.2582, 0.4871, 0.3506], ["Zr", 0.3858, 0.8006, 0.2668], ["O", 0.7499, 0.7053, 0.5715], ["Zr", 0.1107, 0.1926, 0.8697], ["Zr", 0.5036, 0.339, 0.603], ["O", 0.7078, 0.3772, 0.9751]]}, "structure_after_r2scan": {"lattice_angstrom": [[11.116, 0.104, -0.077], [0.104, 11.162, -0.134], [-0.077, -0.134, 11.217]], "sites_fractional": [["Zr", 0.8905, 0.9204, 0.2468], ["Mg", 0.3558, 0.0815, 0.2764], ["Mg", 0.5608, 0.8944, 0.8012], ["O", 0.0952, 0.2506, 0.6957], ["O", 0.6448, 0.4566, 0.554], ["O", 0.008, 0.3228, 0.9459], ["Zr", 0.5854, 0.2369, 0.3089], ["Zr", 0.6057, 0.7873, 0.5003], ["O", 0.778, 0.9922, 0.1152], ["Mg", 0.9383, 0.2517, 0.6165], ["O", 0.5502, 0.6655, 0.3637], ["O", 0.5241, 0.0608, 0.3213], ["Zr", 0.3227, 0.268, 0.0541], ["Zr", 0.5897, 0.2148, 0.9407], ["Mg", 0.4091, 0.4271, 0.8585], ["O", 0.4667, 0.3622, 0.0115], ["O", 0.9281, 0.3674, 0.4723], ["O", 0.4994, 0.7724, 0.6605], ["O", 0.4199, 0.5976, 0.8917], ["O", 0.4645, 0.3383, 0.4256], ["O", 0.0156, 0.6409, 0.4831], ["O", 0.1691, 0.1585, 0.0543], ["Zr", 0.2208, 0.5747, 0.1937], ["O", 0.1073, 0.3058, 0.3154], ["O", 0.6831, 0.5877, 0.7885], ["O", 0.5209, 0.3036, 0.7873], ["O", 0.6262, 0.3988, 0.2533], ["O", 0.2957, 0.1383, 0.425], ["Zr", 0.9833, 0.7253, 0.0481], ["Mg", 0.9817, 0.9713, 0.552], ["O", 0.9884, 0.0771, 0.2291], ["O", 0.265, 0.3087, 0.8686], ["O", 0.201, 0.0515, 0.7709], ["Zr", 0.9468, 0.2164, 0.3486], ["Mg", 0.3958, 0.145, 0.7728], ["O", 0.1593, 0.4781, 0.5703], ["O", 0.9575, 0.8675, 0.4095], ["Mg", 0.4859, 0.0455, 0.4935], ["Mg", 0.5894, 0.4444, 0.0961], ["Zr", 0.0975, 0.6452, 0.6613], ["Mg", 0.317, 0.5429, 0.5124], ["Mg", 0.7925, 0.1761, 0.1294], ["Zr", 0.2094, 0.1212, 0.5759], ["O", 0.1871, 0.8914, 0.9713], ["O", 0.9926, 0.0555, 0.8912], ["O", 0.0005, 0.8348, 0.673], ["O", 0.4095, 0.4953, 0.6578], ["Mg", 0.6117, 0.9957, 0.1793], ["O", 0.1619, 0.5411, 0.8013], ["O", 0.6096, 0.1751, 0.1264], ["Mg", 0.8291, 0.9845, 0.9312], ["Mg", 0.8462, 0.7748, 0.7353], ["O", 0.8363, 0.7583, 0.1551], ["O", 0.8693, 0.0891, 0.6407], ["O", 0.2188, 0.776, 0.7544], ["Mg", 0.0827, 0.4831, 0.95], ["Mg", 0.6389, 0.506, 0.389], ["O", 0.784, 0.5832, 0.3172], ["Mg", 0.8413, 0.3065, 0.8929], ["Mg", 0.4901, 0.7036, 0.0189], ["O", 0.5969, 0.1812, 0.5636], ["Mg", 0.7447, 0.5478, 0.9467], ["O", 0.2003, 0.4114, 0.0932], ["O", 0.9287, 0.6085, 0.7175], ["O", 0.4088, 0.1253, 0.9632], ["O", 0.1735, 0.9359, 0.5391], ["O", 0.9011, 0.3131, 0.1847], ["Zr", 0.7828, 0.5119, 0.6618], ["O", 0.3814, 0.2407, 0.2197], ["Zr", 0.3223, 0.8476, 0.6128], ["O", 0.3311, 0.2571, 0.635], ["Mg", 0.1195, 0.7858, 0.4271], ["Mg", 0.0671, 0.2951, 0.1304], ["O", 0.5681, 0.0767, 0.805], ["Zr", 0.0911, 0.9128, 0.8235], ["Zr", 0.0643, 0.472, 0.412], ["O", 0.8333, 0.3539, 0.7252], ["O", 0.243, 0.7001, 0.5372], ["Mg", 0.8792, 0.4907, 0.1879], ["O", 0.3819, 0.0193, 0.6341], ["Mg", 0.1318, 0.9925, 0.1194], ["Mg", 0.5082, 0.6195, 0.7447], ["O", 0.6322, 0.9529, 0.557], ["Mg", 0.2953, 0.309, 0.358], ["O", 0.3823, 0.6505, 0.1519], ["Mg", 0.2603, 0.6741, 0.8931], ["O", 0.0397, 0.5512, 0.2462], ["O", 0.423, 0.861, 0.443], ["O", 0.461, 0.845, 0.9248], ["O", 0.0366, 0.8561, 0.1638], ["Mg", 0.3519, 0.9574, 0.9965], ["O", 0.0351, 0.1349, 0.4908], ["O", 0.2216, 0.7361, 0.2943], ["Zr", 0.7003, 0.0686, 0.674], ["O", 0.7644, 0.1753, 0.3248], ["O", 0.7272, 0.8359, 0.3534], ["O", 0.3119, 0.9474, 0.1788], ["O", 0.9089, 0.5565, 0.0179], ["Zr", 0.6782, 0.7082, 0.2248], ["O", 0.9379, 0.8172, 0.9056], ["O", 0.7382, 0.9109, 0.7846], ["Mg", 0.8627, 0.714, 0.4309], ["O", 0.5447, 0.831, 0.1689], ["O", 0.6365, 0.6105, 0.0708], ["Mg", 0.2132, 0.3839, 0.7065], ["O", 0.1469, 0.6394, 0.0283], ["O", 0.7658, 0.1549, 0.9319], ["O", 0.2565, 0.4869, 0.3539], ["Zr", 0.3857, 0.7996, 0.2676], ["O", 0.7507, 0.6981, 0.5693], ["Zr", 0.1109, 0.1919, 0.8677], ["Zr", 0.5052, 0.3374, 0.6029], ["O", 0.7032, 0.3791, 0.9755]]}, "run_times": ["r²SCAN and HSE06 on the channel's crystal in our DFT code (8 atoms): 8 s on 16 vCPUs (Intel Xeon).", "melt, quench and vibrations of the glass with PET-MAD, 6 runs (113 atoms): 1,947 to 2,046 s each on 4 vCPUs (AMD EPYC).", "r²SCAN relaxation of the glass in our DFT code, 6 runs (113 atoms): 136 to 338 s each on 16 vCPUs (AMD EPYC, Intel Xeon).", "levels of the glass in our DFT code, once with HSE06 and twice with dielectric-dependent PBE0, 6 runs (113 atoms): 216 to 600 s each on 16 vCPUs (AMD EPYC, Intel Xeon).", "melt and quench of the insulator on the channel with PET-MAD, 10 runs (288 atoms): 755 to 1,910 s each on 16 vCPUs (AMD EPYC, Intel Xeon).", "r²SCAN relaxation of the stack in our DFT code, 10 runs (384 atoms): 189 to 388 s each on 16 vCPUs (AMD EPYC, Intel Xeon)."]}